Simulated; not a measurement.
{"material": "amorphous Zr₅₉Hf₄₁ oxynitride with 5% N", "family": "amorphous high-κ oxides", "design": {"base": "Zr", "second": "Hf", "second_percent": 41, "third": null, "third_percent": 0, "fourth": null, "fourth_percent": 0, "nitrogen": 5}, "nominal_atomic_percent": {"Hf": 13.89, "N": 3.31, "O": 62.81, "Zr": 19.99}, "method": "The learned potential PET-MAD-S 1.6 cooled 6 melts of about 99 atoms (starting temperature 4300 to 4500 K) at 94 to 300 K/ps, with its pressure corrected to DFT's, to 45% of their starting temperature, and then to 300 K in a few ps. r²SCAN+rVV10 then relaxed each glass's atoms and volume at 0 K. Springs kept the hot anions from pairing. So fast a quench leaves more disorder than a real glass has, and the composition may really crystallise or unmix. VASP then calculated the cells in r²SCAN+rVV10 at one k-point, without spin. A cell counts as relaxed if no force is over 0.15 eV/Å. A learned potential proposes how the ions follow a strain or a field, and directions in which it slides are pinned. That can leave one cell's modulus a fifth too high. The moduli are Voigt's averages, an upper bound. Neighbours are counted within 1.32 times the cation's usual distance to its three nearest anions, and their means are over the cations. The mean bond length averages each kind of bond's median. The formation energy is from the elements' crystals and molecules, whose runs had their own cutoff and k-meshes, with no correction. The electrons' responses are plain r²SCAN's. The spectrum is of independent electrons on a finer mesh, with the empty bands raised by HSE06's shift. Tauc's line is fitted where α is 30,000 to 200,000 per cm, and no gap is given where it ends well below the cells' lowest transitions. The index is at 633 nm, from ε∞ in a finite field, with that spectrum's dispersion.", "check_against_measurements": {"summary": "Against measurements on dense films and bulk glasses of oxides and oxynitrides, this method's mean error, and its root-mean-square error in a change, were: density 1% low and 5% (45 cases); Young's modulus 18% low and 21% (29 cases); index 1% high and 3% (34 cases); dielectric constant κ 3% low and 37% (76 cases); Tauc gap 13% low and 23% (31 cases, and 1 with no value). Over amorphous materials of all sorts, they were 1% high and 2% for 50 bond lengths, and 1% high and 13% for 53 coordination numbers. No formation energy or thermal conductivity was compared.", "properties": {"density": {"bar": "met", "least_change_taken_as_resolved": "12%"}, "Young's modulus": {"bar": "missed, with an error in a change of 21% (23% among films), against a bar of 11% and 64% for predicting no change", "least_change_taken_as_resolved": "26%"}, "refractive index": {"bar": "missed, with an error in a change of 4.1% among films, against a bar of 3.5% and 19% for predicting no change", "least_change_taken_as_resolved": "7%"}, "dielectric constant κ": {"bar": "missed, with an error in a change of 37% (45% among films), against a bar of 15% and 90% for predicting no change", "least_change_taken_as_resolved": "57%"}, "Tauc gap": {"bar": "missed, with an error in a change of 23%, against a bar of 9% and 39% for predicting no change", "least_change_taken_as_resolved": "26%"}, "mean bond length": {"bar": "missed, with an error in a change of 2.7% among films, against a bar of 2% and 22% for predicting no change", "least_change_taken_as_resolved": "4%"}, "mean coordination number": {"bar": "missed, with an error in a change of 13% (15% among films), against a bar of 10% and 69% for predicting no change", "least_change_taken_as_resolved": "17%"}}}, "known_limit": "In the comparison with measurements, five of nine films with much La or Zr had a calculated κ of 1.6 to 1.8 times the measured one, though two of LaLuO₃ had a third too little. So a rise in κ that comes from adding either may not be real.", "density_g_per_cm3": {"mean": 7.154, "standard_error": 0.031, "cells": 6}, "youngs_modulus_gpa": {"mean": 149.516, "standard_error": 4.73, "cells": 6}, "refractive_index": {"mean": 2.201, "standard_error": 0.005, "cells": 4}, "static_dielectric_constant": {"mean": 22.445, "standard_error": 0.16, "cells": 4}, "tauc_gap_ev": {"mean": 4.315, "standard_error": 0.14, "cells": 4}, "mean_coordination": {"mean": 6.411, "standard_error": 0.052, "cells": 6}, "mean_bond_length_angstrom": {"mean": 2.124, "standard_error": 0.003, "cells": 6}, "formation_energy_ev_per_atom": {"mean": -3.578, "standard_error": 0.016, "cells": 6}, "reuss_lower_bound_on_youngs_modulus_gpa": 131.436, "neighbours": {"Hf": {"N": {"number": 0.41, "median_distance_angstrom": 2.118}, "O": {"number": 6.0, "median_distance_angstrom": 2.109}}, "N": {"Hf": {"number": 1.7, "median_distance_angstrom": 2.118}, "Zr": {"number": 2.1, "median_distance_angstrom": 2.181}}, "O": {"Hf": {"number": 1.332, "median_distance_angstrom": 2.109}, "Zr": {"number": 1.928, "median_distance_angstrom": 2.131}}, "Zr": {"N": {"number": 0.353, "median_distance_angstrom": 2.181}, "O": {"number": 6.059, "median_distance_angstrom": 2.131}}}, "spectrum": {"note": "Near and below the gap it includes the defect states that so fast a quench leaves.", "photon_energy_ev": [3.3, 3.8, 4.3, 4.8, 5.3, 5.8, 6.3, 6.8, 7.3], "epsilon_2": [0.0, 0.0, 0.034, 0.274, 0.791, 1.678, 2.974, 4.278, 5.237]}, "notes_on_the_results": {"remarks": ["3 of the 6 melts showed Bragg peaks at first, and ended amorphous only when cooled again, faster.", "HSE06's highest filled and lowest empty levels at Γ, which may be a defect's, lie 4.33, 4.29, 4.41, 4.11 eV apart in the cells. It puts the six levels on each side of the gap 1.01 eV further apart, on average, than r²SCAN does.", "Tauc's line is fitted to the cells' mean r²SCAN spectrum of independent electrons, raised by that much, where α is 30,000 to 200,000 cm⁻¹. α first reaches 10,000 cm⁻¹ at 4.45 eV and 100,000 cm⁻¹ at 5.45 eV.", "The cells' own indices are 2.211, 2.204, 2.199, 2.188, and those cells' mean density is 7.179 g/cm³."]}, "run_times": ["melt and quench on the learned potential PET-MAD-S 1.6 (with VASP's single points, to correct its pressure), 6 runs (95 to 101 atoms): 6,926 to 11,634 s each on 4 vCPUs (AMD EPYC).", "r²SCAN+rVV10 relaxation in VASP, 6 runs (95 to 101 atoms): 214 to 540 s each on 16 vCPUs (AMD EPYC, Intel Xeon).", "r²SCAN response to a field in VASP, 4 runs (95 to 100 atoms): 1,597 to 1,911 s each on 16 vCPUs (AMD EPYC, Intel Xeon).", "r²SCAN+rVV10 force constants in VASP, 4 runs (95 to 100 atoms): 559 to 881 s each on 16 vCPUs (Intel Xeon).", "r²SCAN+rVV10 elastic constants in VASP, 6 runs (95 to 101 atoms): 802 to 1,366 s each on 16 vCPUs (AMD EPYC, Intel Xeon).", "HSE06 levels in VASP, 4 runs (95 to 100 atoms): 126 to 337 s each on 16 vCPUs (AMD EPYC, Intel Xeon).", "r²SCAN optical spectrum in VASP, 4 runs (95 to 100 atoms): 350 to 1,339 s each on 16 vCPUs (AMD EPYC)."]}